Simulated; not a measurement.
{"formula": "ZrTi2Nb2", "space_group": "P2/c", "property": "electric field gradients and quadrupole couplings", "method": {"name": "r²SCAN", "program": "dft", "known_error": "In our tests on 74 crystals, none a known magnet or with a U, 83 quadrupole couplings lay typically 10% from the measured ones, but small ones can be far off, and in four salts with nearly degenerate d orbitals Fe's Mössbauer splittings were mostly 1.6 to 3 times too large."}, "notes": ["The gradients are for atoms at rest. Vzz is the tensor's principal value of largest size. A coupling is the size of eQVzz/h, for the isotope's tabulated quadrupole moment Q (Stone, IAEA, INDC(NDS)-0833, 2021).", "The gradients are those of the magnetic state, whose order, uneven filling of the orbitals or slight distortion can give a site a gradient or an asymmetry that the structure's symmetry forbids. Where it makes a site's atoms differ, the largest is given. An NQR line leaves out the hyperfine field of that order, which would split it."], "caution": "Some of these results are doubtful; see the notes after them.", "structure": {"cell": {"a": 5.715, "b": 4.875, "c": 7.83, "beta": 120.99}, "sites": [["Zr", "2e", 0, 0.1968, 0.25], ["Ti", "4g", 0.2118, 0.2976, 0.6625], ["Nb", "4g", 0.3975, 0.2396, 0.0555]], "relaxed_in": "r²SCAN", "starting_structure": "a calculated one from the Alexandria database"}, "values": {"sites": {"Zr": {"Vzz_1e21_V_per_m2": 7.16, "asymmetry": 0.47, "isotope": "91Zr", "quadrupole_coupling_size_MHz": 30.5, "highest_NQR_line_MHz": 8.78}, "Ti": {"Vzz_1e21_V_per_m2": 2.43, "asymmetry": 0.13, "isotope": "49Ti", "quadrupole_coupling_size_MHz": 14.5, "highest_NQR_line_MHz": 3.1}, "Nb": {"Vzz_1e21_V_per_m2": 9.4, "asymmetry": 0.27, "Vzz_axis": "towards a neighbouring Nb", "isotope": "93Nb", "quadrupole_coupling_size_MHz": 72.8, "highest_NQR_line_MHz": 12.1}}}, "ground_state": {"method": "r²SCAN", "program": "dft", "energy_above_hull_meV_per_atom": 92, "magnetic_order": "antiferromagnetic", "kind_of_order_is_decided_in_this_method": false}, "notes_on_the_results": {"notes": ["By Löwdin's projections, Nb's d orbitals hold 4.51 electrons, and dxy + dx²−y² − (dxz + dyz)/2 − dz² is −0.15, with z along the axis of Vzz. These counts move charge from anions to cations, so they compare only between sites with like neighbours, and to about 0.03 electron. A positive imbalance makes Vzz more positive, but uneven p orbitals, which aren't counted, often outweigh it.", "At Zr and Ti, a coarser mesh of k-points may change the gradient by up to a quarter, or by 0.04 × 10²¹ V/m² where it is small.", "The remaining notes are on the crystal's structure and ground state.", "The crystal's relaxation began in space group C2/m with 5 atoms in the primitive cell, and didn't keep that symmetry.", "The magnetic order is undecided, since the lowest states are too close to rank with confidence. DFT often gives a metal weak moments that the real one lacks, so this one's may not be real."]}, "run_times": {"this_property": ["r²SCAN single point with electric field gradients, 2 runs (20 atoms, spin-polarised): 1.7 min (240 k-points) and 2.3 min (504 k-points) on 16 vCPUs (AMD EPYC).", "r²SCAN single point (20 atoms, 240 k-points, spin-polarised): 1.9 min on 16 vCPUs (AMD EPYC).", "Together these used 93 vCPU-minutes."]}}